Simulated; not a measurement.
{"formula": "ZnSnSbP", "space_group": "Cc", "property": "lattice thermal conductivity", "of": {"temperature_K": 300}, "method": {"name": "the phonons' Boltzmann equation with three-phonon, four-phonon and isotope scattering, and wave-like tunnelling between branches, on forces from r²SCAN+rVV10", "program": "The DFT code, phono3py 4.13 and FourPhonon 1.3, with our own scripts for the force constants", "known_error": "In our test of r²SCAN near 300 K on 44 crystals that are bonded in three dimensions, it lay typically 13% above single crystals' measured values and 50% above polycrystals', and one in ten was off by a factor of 2."}, "notes": ["Sb and P are ordered here on sites with like surroundings, over which a real sample may mix them at random. The conductivity is the ordered model's. Scattering by disorder is left out, so the disordered alloy's may be several times lower, above all where it mixes unlike masses.", "The conductivity is a mean over directions, for the perfect lattice as it is at 0 K, whether or not that survives to this temperature.", "The force constants were fitted to the forces in 178 randomly displaced supercells, with Born charges found by perturbation theory with r²SCAN.", "The strongest bonds set the cubic forces' share, which says little of a loosely held atom.", "The carriers' medians are weighted by the heat that each mode carries, and that of the free path needn't be the product of the other two. These medians follow whichever modes still carry the heat, so more scattering can raise them.", "Branches are counted from the lowest at each wavevector.", "The phonons' mesh has 1,458 wavevectors, and a listed mode's share of the heat is that of all its equivalent wavevectors together. The modes nearest Γ also stand for the longer waves that the mesh misses, so their shares, and those of the lowest frequencies, depend on the mesh.", "The grains' walls are taken to scatter every phonon. The values by axis within one grain have the bulk crystal's tunnelling.", "Wavevectors q are in the reciprocal axes of the conventional cell. After ≡ comes the shortest equivalent one.", "The values leave out spin–orbit coupling.", "The remaining notes are on the crystal's structure and ground state.", "Without spin–orbit coupling, a narrow gap in r²SCAN+rVV10 of a compound of Sb, Te, Hg or Tl can be too wide as well as too narrow."], "structure": {"cell": {"a": 8.429, "b": 8.431, "c": 7.268, "beta": 125.34}, "sites": [["Zn", "4a", 0, 0.1494, 0], ["Sn", "4a", 0.0378, 0.3886, 0.5008], ["Sb", "4a", 0.1316, 0.1097, 0.7513], ["P", "4a", 0.1564, 0.3652, 0.2499]], "relaxed_in": "r²SCAN+rVV10", "starting_structure": "a calculated one from the Open Quantum Materials Database"}, "values": {"conductivity_W_per_m_K": 13, "conductivity_by_axis_W_per_m_K": {"a": 13, "b": 13, "c": 14}, "isotopically_pure_conductivity_W_per_m_K": 14, "conductivity_in_100_nm_grains_W_per_m_K": 5.5, "conductivity_by_axis_within_one_100_nm_grain_W_per_m_K": {"a": 5.7, "b": 5.6, "c": 5.4}, "frequency_below_which_heat_is_carried_in_100_nm_grains_cm-1": {"50%": 55, "90%": 116}, "percent_of_heat_by_the_lowest_three_branches_in_100_nm_grains": 55, "lattice_thermal_diffusivity_mm2_per_s": 9.2, "isochoric_heat_capacity_MJ_per_m3_K": 1.46, "heat_carriers": {"median_free_path_nm": 180, "median_speed_km_per_s": 2.1, "median_lifetime_ps": 82, "percent_of_heat_capacity_that_carries_half_the_heat": 0.97}, "frequency_below_which_heat_is_carried_cm-1": {"50%": 41, "90%": 80}, "percent_of_heat_by_frequency_cm-1": {"0 to 20": 17, "20 to 40": 32, "40 to 60": 29, "60 to 80": 11, "80 to 100": 3, "100 to 120": 3, "over 120": 4}, "percent_of_heat_by_branch": {"1": 28, "2": 25, "3": 25, "4": 4, "5": 4, "6": 4, "7 to 24": 11}, "modes_that_carry_the_most_heat": [{"branch": 3, "at": "q = (1/9, 1/9, 0)", "equivalent_wavevectors": 4, "frequency_cm-1": 31, "speed_km_per_s": 4.2, "lifetime_ps": 200, "percent_of_heat": 2.2}, {"branch": 3, "at": "q = (0, 1/9, 0)", "equivalent_wavevectors": 2, "frequency_cm-1": 20, "speed_km_per_s": 4.5, "lifetime_ps": 340, "percent_of_heat": 2.1}, {"branch": 3, "at": "q = (0, 0, 1/9)", "equivalent_wavevectors": 2, "frequency_cm-1": 26, "speed_km_per_s": 4.1, "lifetime_ps": 280, "percent_of_heat": 1.9}, {"branch": 3, "at": "q = (1/9, 1/9, −1/9)", "equivalent_wavevectors": 4, "frequency_cm-1": 31, "speed_km_per_s": 4.3, "lifetime_ps": 160, "percent_of_heat": 1.8}, {"branch": 3, "at": "q = (1/9, 0, 0)", "equivalent_wavevectors": 2, "frequency_cm-1": 26, "speed_km_per_s": 4.6, "lifetime_ps": 180, "percent_of_heat": 1.6}, {"branch": 3, "at": "q = (0, 1/9, 1/9)", "equivalent_wavevectors": 4, "frequency_cm-1": 35, "speed_km_per_s": 4.4, "lifetime_ps": 120, "percent_of_heat": 1.5}, {"branch": 1, "at": "q = (1/9, 1/9, 0)", "equivalent_wavevectors": 4, "frequency_cm-1": 16, "speed_km_per_s": 2.6, "lifetime_ps": 320, "percent_of_heat": 1.4}, {"branch": 1, "at": "q = (1/9, 1/9, −1/9)", "equivalent_wavevectors": 4, "frequency_cm-1": 16, "speed_km_per_s": 2.6, "lifetime_ps": 320, "percent_of_heat": 1.3}], "heat_capacity_weighted_anharmonic_linewidth_percent_of_frequency": 0.53, "cubic_forces_at_classical_thermal_displacements_percent_of_harmonic": 18, "four_phonon_percent_of_heat_carrying_phonons_scattering": 13, "tunnelling_percent_of_conductivity": 0}, "ground_state": {"method": "r²SCAN+rVV10", "program": "dft", "energy_above_hull_meV_per_atom": 24, "magnetic_order": "none"}, "notes_on_the_results": {"notes": ["The conductivity would be 16% higher without four-phonon scattering, and 1% lower in the relaxation-time approximation.", "Our own correction for the longest sound waves, which phono3py's mesh samples poorly, gives 11% of the conductivity.", "By the fitted force constants, the lowest optical mode at Γ is 59 cm⁻¹, moving the atoms mostly along b, with 41% of its kinetic energy on Sb, 32% on Sn and 24% on Zn; and the lowest mode of the waves that double the cell, at the zone-boundary point q = (1, 0, 0) ≡ (0, 1, 0), is 45 cm⁻¹, with 44% of its kinetic energy on Sb, 40% on Sn and 11% on Zn.", "A separate calculation of its harmonic spectrum, by frozen waves, found no imaginary mode at its own wavevectors."]}, "run_times": {"this_property": ["Drawing of randomly displaced supercells: 1 s on 4 vCPUs (Intel Xeon).", "r²SCAN+rVV10 single point, 110 runs: from 6 s (32 atoms, 9 k-points) to 34 s (40 atoms, 9 k-points) on 16 vCPUs, summing to 18 min.", "r²SCAN+rVV10 single point, 72 runs: from 10 s (24 atoms, 9 k-points) to 74 s (24 atoms, 12 k-points) on 4 vCPUs, summing to 31 min.", "r²SCAN DFPT permittivity and Born charges with their ground state (8 atoms, 200 k-points, further k-points of its own for the field's response): 2.3 min on 16 vCPUs (AMD EPYC).", "phono3py and FourPhonon, phonon Boltzmann transport with three-phonon scattering and randomly sampled four-phonon processes, after a fit of force constants to given forces (8 atoms, 1,458 three-phonon q-points): 5.4 min on 16 vCPUs (AMD EPYC).", "Together these used 8.8 vCPU-hours."]}}